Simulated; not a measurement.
{"fragment": "CH3CH2CH", "formula": "C3H6", "face": "ε-TaN(10-11)", "about": "Part of a network of reactions for the thermal atomic layer deposition of TaN on itself. The slab was cut from the crystal at rev-vdW-DF2's lattice (a = 5.210, c = 2.913 Å), and is 9.2 Å thick, with its lowest 58% of atoms held and N outermost. In rev-vdW-DF2 it had the lowest surface energy of 12 endings with the film's own formula, of 4 low-index faces that aren't polar, each in its smallest cell. In rev-vdW-DF2's tests of this slab with Cl, CO and an adatom, a finer k-mesh than the energies' moved an energy of adsorption by up to 0.02 eV (0.7%), a wider cell (where the site was the same) by 0.006 eV (0.3%), and more held layers by 0.03 eV (1.1%), where the percentages are of those energies' mean size. Vibrations are taken on a rigid slab, so by the reduced mass the stretch of a bond to one of its N, other than H's, can be a quarter or more too low. The film is taken to be this form of the crystal, though it may grow in another, or be amorphous.", "method": "Plane-wave PAW DFT. rev-vdW-DF2 made the structures and vibrations, from starts that learned potentials proposed, and r²SCAN+rVV10, optB88-vdW and RPBE are single points on those structures. optB88-vdW is close kin to rev-vdW-DF2, so their agreement shows little, and RPBE has no dispersion, so it binds large fragments too weakly. A star marks what is adsorbed. Each fragment is alone in its cell on a clean face, where a film that grows is crowded and rough. Energies are electronic, with no zero-point energy unless they say so. The slab is Ta48N48, with its lowest 56 atoms held, in a cell of 1.12 nm² by 27.5 Å, with a dipole correction. Its k-mesh is 2×2 shifted for structures and 3×3 shifted for energies, which are extrapolated from a Gaussian smearing of 0.2 eV. Each energy had a search for lower electronic states. rev-vdW-DF2's also tested for a magnet, and the other methods have spin only where it found one. Free molecules and solids were relaxed in rev-vdW-DF2 too, in cells and meshes of their own, and each method has one cutoff for them and the slab. Atoms count as bonded within 1.22 times the sum of their covalent radii plus 0.1 Å, and hollows of different stacking aren't told apart. Wavenumbers are with the slab held still, so by the reduced mass the stretch of a bond to one of its atoms is too low, by up to about half where that atom is much the lighter.", "search": "The learned potential PET-MAD relaxed 112 starts, which were made by docking it at random sites. It then tried 64 changes to the lowest. Another learned potential relaxed 144 more starts. DFT relaxed 5 of the proposed structures.", "known_errors": ["Against 9 binding energies of H, O and small molecules on Ru, Rh and Ir, derived from measurements, the mean absolute error was 0.33 eV (29% of the mean size) in rev-vdW-DF2, 0.49 (43%) in r²SCAN+rVV10, 0.33 (29%) in optB88-vdW and 0.29 (25%) in RPBE. In rev-vdW-DF2, all of them were too strong. RPBE's error is mostly that of NH₃ and two alkanes, which it binds too weakly or not at all. In rev-vdW-DF2, 7 differences between them of over 0.2 eV (0.61 on average) were 25% off, and 100% had the right sign. So rev-vdW-DF2 missed our pass mark (0.2 eV and 25%, with differences under 50% off and 85% right in sign). Trends between faces are barely tested. No measured case had a halogen, a precursor or a large ligand, or was on Mo or a compound.", "A random 75 early fragments were searched again, about three times as hard and from another seed. In rev-vdW-DF2 that found a state over 0.1 eV lower (3% of a mean formation energy) in 6 of them, by at most 0.8 eV. The larger ones among them had had about 50 to 65 starts on PET-MAD, where later ones have 112."], "formation_energy_eV": {"reaction": "3 CH4(g) → CH3CH2CH* + 3 H2(g)", "rev-vdW-DF2": 1.06, "r²SCAN+rVV10": 1.17, "optB88-vdW": 1.02, "RPBE": 2.1, "range": "1.08 eV, 81% of their mean size (0.15 eV without RPBE)", "signs": "agree"}, "in_rev-vdW-DF2": {"bonded": "C to 3 Ta; C to 1 Ta; H to 1 Ta", "bonds_to_the_slab_Å": {"C1–Ta(s)": [2.15, 2.48, 2.69], "C3–Ta(s)": [2.5], "H4–Ta(s)": [2.1]}, "own_bonds_Å": {"C1–H2": 1.1, "C1–C3": 1.54, "C3–H4": 1.15, "C3–H5": 1.1, "C3–C6": 1.53, "C6–H7": 1.1, "C6–H8": 1.1, "C6–H9": 1.1}, "bader_charge_e": -0.8, "bader_charges_e": {"C1": -0.84, "H2": 0.04, "C3": -0.01, "H4": -0.08, "H5": 0.04, "C6": 0.03, "H7": 0.0, "H8": 0.0, "H9": 0.01}, "work_function_eV": {"clean": 4.28, "with_it": 3.89}, "d_band_centre_of_the_bonded_atoms_when_clean_eV": 0.94, "largest_move_of_a_slab_atom_Å": 0.15, "wavenumbers_cm-1": "65 96 163 190 202 324 438 516 606 728 819 957 1007 1043 1141 1211 1281 1360 1434 1442 1511 2460 2925 2946 3000 3013 3023", "poses_and_their_eV_above_it_on_the_structures_mesh": [["C to 3 Ta; C to 1 Ta; H to 1 Ta", 0.0], ["C to 3 Ta; H to 1 Ta", 0.13], ["C to 2 Ta", 0.29]], "structure_Å": "C1 0.00 0.00 0.76; H2 0.35 -0.93 1.22; C3 -0.15 1.04 1.87; H4 -0.27 2.12 1.49; H5 -1.15 0.93 2.34; C6 0.97 1.06 2.91; H7 0.81 1.85 3.66; H8 1.00 0.09 3.43; H9 1.94 1.23 2.43; Ta(s) 1.61 -0.85 -1.23; Ta(s) -1.78 -0.82 -0.78; Ta(s) 0.28 1.72 -0.50"}, "run_times": ["a search for a fragment's poses with the learned potential PET-MAD (105 atoms): 582 s on 16 vCPUs (AMD EPYC).", "relaxations with a learned potential, and not DFT (105 atoms): 24 s on one shared H100.", "rev-vdW-DF2 relaxation of a slab, 6 runs (96 to 105 atoms): 72 to 1,154 s each on 16 vCPUs (AMD EPYC, Intel Xeon).", "rev-vdW-DF2 single point on a slab, with a search for lower electronic states, 3 runs (96 to 105 atoms): 88 to 724 s each on 16 vCPUs (AMD EPYC, Intel Xeon).", "r²SCAN+rVV10 single point on a slab, with a search for lower electronic states, 2 runs (96 to 105 atoms): 280 to 340 s each on 16 vCPUs (AMD EPYC).", "optB88-vdW single point on a slab, with a search for lower electronic states, 2 runs (96 to 105 atoms): 108 to 127 s each on 16 vCPUs (AMD EPYC, Intel Xeon).", "RPBE single point on a slab, with a search for lower electronic states, 2 runs (96 to 105 atoms): 103 to 182 s each on 16 vCPUs (Intel Xeon).", "rev-vdW-DF2 force constants of an adsorbate by finite differences in the DFT code, 2 runs (105 atoms): 715 to 1,489 s each on 16 vCPUs (Intel Xeon)."]}